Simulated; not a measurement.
{"film": "amorphous In–Ga–Zn oxide (In:Ga:Zn = 1:3:2)", "defect": "an oxygen vacancy", "method": "Plane-wave PAW DFT in VASP 6.6.1, with the potentials In_d, Ga_d_GW, Zn, O and H, at 450 eV, in a periodic amorphous cell of about 72 metal atoms, made self-consistent at the one k-point (¼, ¼, ¼). Each run begins with a rough one in PBEsol, which in a charged cell gives a BRMIX warning, as it starts from neutral atoms. Every run is a single point at a structure that r²SCAN relaxed in our DFT code, in a cell that a learned potential had quenched. A defect's structure is a minimum from a search about one site. It needn't be the lowest there, nor its charge the stable one. The cell has one defect for about 100 O, and a uniform background cancels any charge. Its O are matched to the perfect film's by the least movement, which also names any vacant site, and a distance from the defect is from the nearest of that site and its H. r²SCAN and LAK are meta-GGAs, and HSE06 is a screened hybrid. A shift is a core electron's binding energy, as XPS sees it, less its element's mean in the perfect cell. An initial-state shift has no hole, and is that of the depth of r²SCAN's 1s level, for the metals too. A shift with the hole comes from the cost in total energy of taking an electron from one atom's O 1s, In 3d, Ga 2p or Zn 2p shell and out of the cell, while the valence electrons relax, without spin, and the atoms and the other core electrons are held. That cost less the 1s level's depth is set against its mean over eight O, or two atoms of that metal, drawn at random from the perfect cell, and the difference is added to the initial-state shift. A defect's cell is aligned with the perfect one on the levels of the half of the atoms that lie furthest from the defect. The atoms described are any hydroxyl's O, the nearest metal to any H on metal and, where electrons are trapped, the nearby metal or pair of metals whose spheres gain most s electrons in r²SCAN. Beside an H, those must also match the metals that hold the electrons in our DFT code. If that leaves no O or no metal, the most changed one is added, which is that within 4 Å whose 1s level the defect moves most, up or down. In, Ga and Zn count as bonded to O within 2.65, 2.35 and 2.5 Å, and to H within 2.45, 2.2 and 2.25, and H to O within 1.3.", "film's_making": "The film is modelled by 8 cubic, periodic and stoichiometric cells of 168 atoms, with no surface and no hydrogen of their own. A learned potential cooled each from a melt, at 10 K/ps from 1,900 to 700 K, at no pressure. r²SCAN relaxed the cells to zero pressure, though a cube keeps a shear stress of about 1 GPa, and aged them: it put a vacancy (neutral, and +2) or a proton at each O, or a hydride beside each metal atom, relaxed, undid that and relaxed again, and kept any form that was over 0.04 eV lower with no O–O or metal–metal bond. A wider search can still find lower ones. A sputtered or ALD film isn't made so, and its structure may differ.", "known_errors": "An initial-state shift can have the wrong sign beside a defect: in our first 450 or so defects, r²SCAN's hole added 0.4 to 1.0 eV at a hydroxyl, and took 0.3 to 1.0 eV from a metal with trapped electrons, 0.2 ± 0.1 from a hydride's metal and 0.1 ± 0.2 from an O beside a vacancy. Beside a charged defect that was alone, with no free carriers, the shifts would be roughly 0.2 eV higher for each positive charge and lower for each negative one, which can be 100% of them, and that isn't added. The few drawn atoms leave the zero of the shifts with a hole unsure by about 0.04 eV, or 8% of a shift of 0.5 eV. In five defects' cells, a cutoff of 600 eV or four k-points moved r²SCAN's shifts by at most 0.01 eV, or 2% of their mean size. Between gases, such shifts were within about 5% of those of PySCF with all electrons, though each metal had only two or three gases. No larger cell was tried, and no second code has repeated a film.", "lab_check": "Against hydroxyls' measured O 1s shifts in eight crystalline hydroxides and oxyhydroxides, r²SCAN's were 14% (0.16 eV) off on average, mostly too small, which passes our bar of 25%. LAK's and HSE06's were 12% off. In amorphous InGaZnO₄, ZnGa₂O₄ and ZnAl₂O₄, seven separations of O 1s from a metal's line, less the same in that metal's own oxide, were 92% (0.23 eV) off in r²SCAN, which misses that bar, though the sources themselves scatter by 0.1 to 0.3 eV. The shifts of metal–metal bonds in GaSe and InSe had the right sign and were 33% too small, but are too few for a test. No shift at a vacancy or a hydride was checked.", "series": "XPS shifts: oxygen vacancies in amorphous In–Ga–Zn oxide (In:Ga:Zn = 1:3:2)", "cell": {"name": "cell 4, site 126", "atoms_with_no_defect": "In12 Ga36 Zn24 O96", "side_Å": 12.92, "film's_density_g/cm³": 5.48}, "charge": "+2", "metals_about_the_vacant_site_in_the_perfect_film": "InGaZn2", "atoms_within_4_Å_of_the_defect_or_described_below,_by_their_numbers_in_this_cell,_xyz_in_Å": "the vacant site: 0.00 0.00 0.00; O 133: -0.17 1.40 1.94; In 10: 0.18 2.44 0.11; Zn 64: -1.17 -0.51 2.15; Zn 67: 2.13 -0.81 1.67; O 90: 1.88 1.94 -0.98; O 149: -2.25 -1.41 -1.26; O 93: -1.61 2.44 -0.67; O 127: -0.99 0.72 -2.75; O 76: -1.55 -2.24 1.30; Ga 37: -1.06 -1.07 -2.62; O 139: 2.51 -1.82 0.06; O 98: 0.26 -2.24 -2.16; O 138: 0.67 -1.51 2.66; Ga 23: -3.23 -0.50 0.06; O 162: -2.85 0.46 1.65; O 163: 2.65 1.07 1.72; Ga 12: 2.02 -2.10 -1.70; Zn 51: -1.44 -3.21 -0.52; Ga 39: 1.35 1.68 2.96; Zn 63: 0.03 -3.32 1.95; Ga 43: 3.29 2.04 0.19; Zn 55: -2.12 2.10 2.51; O 158: 2.97 -0.73 -2.52", "about_this_form": ["The perfect film here is a lower form of the cell, to which the search for this defect led, though the drawn atoms are the first form's."], "atoms": [{"line": "O 1s of atom 133", "is": "the most changed O within 4 Å", "neighbours_(and_how_many_O_each_metal_has)": "Ga at 1.85 Å (4 O), In at 2.14 Å (4 O), Zn at 2.14 Å (4 O), Zn at 2.16 Å (5 O)", "from_the_defect_Å": 2.4, "in_the_perfect_film": "Ga at 1.82 Å (4 O), Zn at 2.03 Å (4 O), In at 2.13 Å (5 O), Zn at 2.37 Å (5 O)", "moved_from_there_Å": 0.28, "initial-state_shift_in_r²SCAN_eV": 0.61, "of_which_the_change_from_the_perfect_film_eV": 0.65, "shift_with_the_hole_eV": {"r²SCAN": 0.34, "LAK": 0.34, "HSE06": 0.36}}, {"line": "In 3d of atom 10", "is": "the most changed metal within 4 Å", "neighbours": "O at 1.96, 2.08, 2.10 and 2.14 Å; nearest metal Ga at 3.14 Å", "from_the_defect_Å": 2.45, "in_the_perfect_film": "O at 1.98, 2.11, 2.13, 2.19 and 2.25 Å; nearest metal Ga at 3.13 Å", "moved_from_there_Å": 0.2, "initial-state_shift_in_r²SCAN_eV": 0.21, "of_which_the_change_from_the_perfect_film_eV": 0.51, "shift_with_the_hole_eV": {"r²SCAN": 0.24, "LAK": 0.22, "HSE06": 0.3}}], "other_atoms_within_4_Å": {"columns": "the atom (and its neighbours), its distance from the defect in Å, its initial-state shift in r²SCAN, and the change in that from the perfect film, in eV", "rows": ["Zn 64 (5 O) 2.50 0.45 0.26", "Zn 67 (4 O) 2.83 0.64 0.23", "O 90 (InGaZn) 2.87 0.16 0.35", "O 149 (Ga2Zn) 2.94 0.03 0.16", "O 93 (In2Zn) 3.00 -0.72 0.26", "O 127 (InGa2) 3.01 0.10 0.11", "O 76 (GaZn3) 3.02 -0.38 0.35", "Ga 37 (4 O) 3.02 0.06 0.32", "O 139 (Ga2Zn) 3.10 0.38 -0.20", "O 98 (Ga2Zn) 3.12 0.44 0.23", "O 138 (GaZn3) 3.13 0.51 0.18", "Ga 23 (4 O) 3.27 0.12 0.16", "O 162 (GaZn3) 3.32 0.23 0.04", "O 163 (Ga2Zn2) 3.34 0.66 -0.11", "Ga 12 (4 O) 3.37 0.18 -0.01", "Zn 51 (5 O) 3.56 -0.14 0.02", "Ga 39 (4 O) 3.66 0.27 0.21", "Zn 63 (4 O) 3.85 0.22 0.08", "Ga 43 (4 O) 3.88 0.19 0.03", "Zn 55 (4 O) 3.90 0.01 0.23", "O 158 (Ga2Zn) 3.96 0.54 0.01"]}, "initial-state_shifts_in_r²SCAN_of_the_cell's_95_O": {"mean_change_from_the_perfect_film_of_the_12_within_4_Å_eV": 0.17, "greatest_eV": {"here": 1.09, "at_the_same_sites_in_the_perfect_film": 1.07}, "number_over_+0.8_eV": {"here": 4, "at_the_same_sites_in_the_perfect_film": 4}}, "rough_addition_to_the_shifts_beside_the_defect_if_it_were_alone,_with_no_background_or_free_carriers,_as_a_point_charge_in_the_film's_calculated_static_permittivity_eV": 0.46, "mean_seconds_for_one_hole_on_16_vCPUs,_with_the_last_two_starting_from_r²SCAN's_orbitals": {"the start in PBEsol": 242, "r²SCAN": 482, "LAK": 402, "HSE06": 2376}, "run_times": ["r²SCAN ground state, with core levels and field gradients, in VASP, 2 runs (167 to 168 atoms): 869 to 999 s each on 16 vCPUs (AMD EPYC).", "single points with a core hole in r²SCAN, then LAK, then HSE06, in VASP, 2 runs (167 atoms): 2,877 to 4,129 s each on 16 vCPUs (Intel Xeon).", "LAK ground state, with core levels and field gradients, in VASP (167 atoms): 536 s on 16 vCPUs (AMD EPYC).", "HSE06 ground state, with core levels and field gradients, in VASP (167 atoms): 3,628 s on 16 vCPUs (AMD EPYC)."]}